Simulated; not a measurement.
{"formula": "Mg2HgTe3", "space_group": "Cc", "property": "surface energy and band edges", "of": {"face": "(1 1 0)", "terminations": ["Hg, with Te at 0.28 Å and Mg at 1.10 Å beneath it as cut", "Te, with Hg at 0.27 Å, Te at 1.12 Å and Mg at 1.34 Å beneath it as cut"]}, "method": {"name": "r²SCAN+rVV10 on a slab, with HSE06 for the band edges that are marked so", "program": "dft", "known_error": "We haven't tested such a face's values against measurement."}, "notes": ["The surface stress is rough: in our test on one face of a metal, it went from 0.8 to 1.9 N/m with the mesh and the thickness.", "The cut breaks 4.8 Hg–Te (2.83 to 2.84 Å) and 3.2 Mg–Te (2.78 Å) bonds per nm², for the two new faces together.", "The slab's two sides differ, so its energy and stress are their means, and any pair of numbers is in the order of the terminations.", "The slab is bare and stoichiometric. A learned potential (PET-OMat) chose its cut and starting positions, from which r²SCAN+rVV10 relaxed it, with its middle held. A reconstruction may have been missed.", "The remaining notes are on the crystal's structure and ground state.", "The gap in r²SCAN+rVV10 is typically 20 to 30% too narrow, by our tests.", "With spin–orbit coupling a gap in r²SCAN+rVV10 is usually too narrow, so it needn't be nearer the real one than the gap without."], "caution": "Some of these results are doubtful; see the notes after them.", "values": {"mean_surface_energy_J_per_m2": 0.52, "ionisation_energy_eV": null, "electron_affinity_eV": null, "mean_tensile_surface_stress_averaged_over_directions_N_per_m": 0.0, "outer_atoms_move_out_from_slab_middle_A": [{"Hg": -1.15}, {"Te": 0.03}]}, "structure": {"cell": {"a": 7.917, "b": 13.709, "c": 7.936, "beta": 109.59}, "sites": [["Mg", "4a", 0, 0.0827, 0], ["Mg", "4a", 0.0044, 0.2496, 0.5006], ["Hg", "4a", 0.0025, 0.4159, 0.9991], ["Te", "4a", 0.3739, 0.0854, 0.1207], ["Te", "4a", 0.3771, 0.253, 0.6286], ["Te", "4a", 0.3832, 0.4161, 0.128]], "relaxed_in": "r²SCAN+rVV10", "starting_structure": "a calculated one from the Alexandria database", "slab": {"atoms": 36, "thickness_A": 19.7, "surface_cell": {"a": 7.92, "b": 7.94, "gamma": 80.3}}}, "ground_state": {"method": "r²SCAN+rVV10", "program": "dft", "energy_above_hull_meV_per_atom": 12, "magnetic_order": "none"}, "notes_on_the_results": {"notes": ["Once relaxed, the slab seems to have an electric field inside, which tilts its levels from one face to the other. So its levels are unreliable, and aren't given as values.", "Relaxing moves Hg atoms by up to 1.4 Å, so the values are of a face that has rearranged, and may no longer end as it was cut.", "The slab has next to no gap, because its faces have states of their own or charge passes between them. Moments or a larger reconstruction could open a gap and lower the energy.", "The values leave out spin–orbit coupling, which takes the crystal's gap from 1.71 to 1.47 eV, and can move both band edges.", "Another cut of this face, which the learned potential puts about as low or lower, wasn't calculated to the end or failed a check."]}, "run_times": {"this_property": ["The learned potential PET-OMat, first guess at the structure, which DFT may not use (12 atoms): 11 s on 4 vCPUs (AMD EPYC).", "The learned potential PET-OMat, screening and relaxations of candidate slabs, 3 runs (at most 128 atoms): from 55 s (1 face) to 3.8 min (15 faces) on 16 vCPUs, summing to 6.1 min.", "r²SCAN+rVV10 relaxation in a fixed cell, 7 runs (cell with vacuum): from 31 s (24 atoms, 9 k-points, 4 steps) to 3.4 min (96 atoms, 3 k-points, 6 steps) on 16 vCPUs (AMD EPYC), summing to 11 min.", "r²SCAN+rVV10 single point, 15 runs: from 17 s (12 atoms, 96 k-points) to 2.4 min (36 atoms, 49 k-points, cell with vacuum) on 16 vCPUs (AMD EPYC), summing to 16 min.", "r²SCAN+rVV10 single point, 4 runs: from 20 s (12 atoms, 36 k-points) to 31 s (24 atoms, 4 k-points, cell with vacuum) on 4 vCPUs (AMD EPYC), summing to 94 s.", "r²SCAN+rVV10 single point with band energies, 3 runs (cell with vacuum): from 62 s (36 atoms, 9 k-points, bands at 20 k-points) to 4.8 min (96 atoms, 3 k-points, bands at 11 k-points) on 16 vCPUs (AMD EPYC), summing to 9.7 min.", "r²SCAN+rVV10 single point with band energies (12 atoms, 3×3×3 k-mesh, bands at 1 k-point): 15 s on 4 vCPUs (AMD EPYC).", "HSE06 single point with band energies (12 atoms, 3×3×3 k-mesh, bands at 4 k-points): 48 s on 16 vCPUs (AMD EPYC).", "HSE06 single point, 2 runs (24 atoms, cell with vacuum): 6.9 min (4 k-points) and 20 min (9 k-points) on 16 vCPUs (AMD EPYC).", "HSE06 single point (60 atoms, 2 k-points, cell with vacuum): 38 min on 32 vCPUs (Intel Xeon).", "Together these used 39 vCPU-hours.", "These runs were for 4 cuts of its faces together."]}}